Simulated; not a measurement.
{"formula": "CuH", "space_group": "P6_3mc", "property": "relaxed structure and ground state", "method": {"name": "PBEsol", "program": "dft", "in_general": "The crystal is relaxed with density functional theory in a plane-wave PAW code, using PBEsol, a GGA functional, with spin. DFT starts from a learned potential's guess (PET-MAD or PET-OMat) where that lies near the starting structure, and from the starting structure too where the guess goes far. A few collinear magnetic orders are tried wherever a moment survives, and the relaxation keeps the starting symmetry unless such an order lowers it. All this is at 0 K, for perfectly ordered crystals, without zero-point energy, spin–orbit coupling, a Hubbard U or long-range dispersion forces."}, "values": {"volume_Å3_per_atom": 7.7, "density_g_per_cm3": 6.96, "formation_energy_eV_per_atom": 0.082, "band_gap_eV": 0.57, "least_direct_gap_eV": 1.36, "magnetic_order": "none"}, "structure": {"cell": {"a": 2.816, "c": 4.484}, "sites": [["Cu", "2b", "1/3", "2/3", 0], ["H", "2b", "1/3", "2/3", 0.3818]], "relaxed_in": "PBEsol", "starting_structure": "a measured one from the Crystallography Open Database", "before_relaxation": {"space_group": "P6_3mc", "cell": {"a": 2.893, "c": 4.614}, "sites": [["Cu", "2b", "1/3", "2/3", 0], ["H", "2b", "1/3", "2/3", 0.385]]}}, "measured": ["Measured at an unlisted temperature: a = 2.893 Å and c = 4.614 Å (Wyckoff, Crystal Structures, volume 1, 1963; COD 9008866). The relaxed volume is 7.9% smaller. In the measured cell, the relaxed fractional coordinates put every atom within 0.01 Å of its measured place."], "notes_on_the_results": {"notes": ["Relaxed CuH: space group P6_3mc, 4 atoms in the primitive cell, 7.70 Å³ per atom, 6.96 g/cm³", "Neighbours: Cu has 4 H at 1.71 Å and 12 Cu (6 at 2.77 and 6 at 2.82 Å) [CuH₄ tetrahedron]. H has 4 Cu at 1.71 Å.", "Formation energy: 0.082 eV per atom, from fcc Cu (space group Fm-3m) and H₂ molecules.", "Magnetism: no moments survive from a start with parallel spins.", "Band gap (PBEsol): 0.57 eV, indirect, from a point near k = (0.24, 0.24, 0) to Γ. The least direct gap is 1.36 eV, at a point near k = (0.32, 0.32, 0). Here k is in the reciprocal axes of the conventional cell."]}, "run_times": {"this_calculation": ["PBEsol single point, 3 runs (4 atoms): from 2 s (320 k-points, spin-polarised) to 3 s (1,521 k-points) on 4 vCPUs (AMD EPYC), summing to 8 s.", "PBEsol relaxation (4 atoms, 726 k-points, 7 steps): 3 s on 4 vCPUs (AMD EPYC).", "PBEsol single point with band energies, 4 runs (4 atoms, 847 k-points): from 2 s (bands at 33 k-points) to 3 s (bands at 8 k-points) on 4 vCPUs (AMD EPYC), summing to 10 s.", "Together these used 84 vCPU-seconds."]}}